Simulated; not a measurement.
{"material": "amorphous Ge₁₀Sb₈Te₈₂", "nominal_atomic_percent": {"Ge": 10.0, "Sb": 8.0, "Te": 82.0}, "how_its_cells_were_made": "A learned potential (a NEP) cooled 6 melts of about 100 atoms (starting temperature 1200 K) at 0.7 K/ps, under 0.3 GPa, and another, PET-MAD, annealed them. VASP, in r²SCAN+rVV10 without spin, then relaxed each glass's atoms and volume at 0 K. The melts were cooled under a load, which was chosen to bring six trial glasses near their measured densities. So fast a quench leaves more disorder than a real glass has, and the composition may really crystallise or unmix.", "cell": "Number 5 of 6. One cell's values scatter about the glass's.", "atoms_in_the_cell": {"Ge": 10, "Sb": 8, "Te": 82}, "structure": {"method": "A learned potential's quench, last relaxed in r²SCAN+rVV10 by our DFT code.", "cubic_cell_side_angstrom": 15.232, "positions_angstrom": {"Ge": [[14.59, 1.44, 7.3], [12.44, 3.89, 5.52], [5.7, 5.94, 9.78], [7.83, 11.51, 6.41], [2.52, 13.16, 10.66], [4.8, 12.44, 7.99], [8.61, 9.69, 3.22], [10.08, 5.77, 2.74], [4.98, 1.68, 4.58], [13.45, 3.55, 14.32]], "Sb": [[1.22, 4.58, 6.83], [14.09, 6.34, 2.9], [0.09, 11.02, 14.19], [10.04, 14.84, 14.67], [2.54, 0.29, 13.5], [3.34, 8.79, 9.45], [6.17, 4.31, 2.1], [3.96, 5.64, 13.3]], "Te": [[8.25, 13.85, 5.34], [11.38, 9.75, 8.71], [14.42, 3.65, 3.86], [8.43, 3.52, 5.67], [4.68, 11.27, 10.35], [10.77, 2.08, 1.68], [3.84, 4.09, 10.09], [5.69, 10.12, 14.69], [0.28, 14.95, 11.89], [8.31, 11.62, 9.02], [5.36, 7.59, 11.81], [9.49, 7.67, 12.73], [11.39, 13.02, 5.78], [12.65, 9.89, 3.84], [8.58, 0.83, 11.01], [12.94, 14.42, 14.86], [14.81, 8.48, 10.55], [3.08, 3.06, 3.34], [10.3, 8.29, 1.79], [5.41, 2.23, 14.76], [1.83, 0.85, 1.98], [0.95, 3.89, 14.76], [7.49, 11.78, 13.27], [7.3, 1.83, 3.28], [6.22, 8.68, 3.46], [11.43, 13.88, 8.42], [7.2, 7.82, 0.01], [1.56, 10.08, 7.28], [4.62, 6.82, 0.64], [3.11, 12.76, 13.97], [13.7, 0.59, 5.01], [12.35, 5.65, 0.82], [12.18, 12.12, 2.2], [11.56, 9.99, 12.44], [4.18, 0.03, 11.19], [1.67, 14.76, 4.37], [11.65, 1.81, 11.14], [2.29, 13.1, 7.9], [5.56, 7.75, 7.89], [1.74, 5.75, 9.44], [5.34, 10.77, 5.97], [1.95, 1.93, 7.5], [1.06, 8.95, 0.83], [13.35, 5.51, 12.32], [13.38, 9.07, 14.53], [5.59, 14.58, 1.68], [5.53, 15.0, 8.17], [14.06, 14.65, 8.9], [9.72, 11.33, 14.9], [9.53, 9.67, 5.65], [9.32, 5.41, 7.66], [8.48, 4.8, 0.41], [13.37, 1.37, 1.37], [9.82, 13.77, 11.98], [10.84, 1.86, 5.24], [13.31, 3.65, 7.99], [10.66, 5.41, 11.72], [12.93, 7.51, 8.48], [14.36, 2.41, 11.83], [1.01, 10.64, 3.05], [7.34, 6.05, 4.24], [1.34, 6.81, 13.33], [5.16, 2.84, 6.9], [11.43, 6.25, 5.11], [10.62, 2.29, 13.81], [13.3, 12.2, 11.89], [8.75, 8.88, 9.23], [1.45, 5.56, 1.83], [14.74, 11.1, 9.68], [4.48, 14.33, 4.61], [3.61, 12.55, 1.44], [7.87, 4.47, 9.86], [1.86, 9.45, 12.34], [0.12, 7.78, 6.19], [6.68, 14.96, 14.27], [13.52, 11.2, 6.15], [6.95, 3.99, 13.34], [8.31, 15.07, 8.2], [8.63, 12.09, 2.23], [2.27, 7.46, 4.28], [14.92, 12.7, 1.72], [3.81, 5.24, 5.68]]}}, "density": {"method": "The volume that VASP's r²SCAN+rVV10 gave after the learned potential's quench.", "known_error": "It was about 4% under the measured density in 32 chalcogenide glasses and films.", "g_per_cm3": 5.72}, "thermal_conductivity": {"method": "Calculated by the harmonic theory of Allen and Feldman, in r²SCAN+rVV10 without spin, by our plane-wave PAW DFT code. That relaxed the cell's atoms again at its volume, to 0.003 eV/Å, and found its force constants by perturbation theory, at 300 eV and Γ. They were interpolated to 4×4×4 wavevectors. The long-ranged forces of the Born charges are left out in this cell, where the filled and empty levels at that k-point, which may be a defect's, lie within 0.5 eV, and the levels there are smeared by 0.05 eV. A mode's diffusivity sums its couplings to the others by the heat flux, and we gave that sum's delta function a Gaussian's standard deviation of 0.26 meV, which is four spacings of the lower half of the modes. The modes have Bose–Einstein statistics, and the structure is frozen at every temperature. Anharmonicity, the long free paths of sound waves, any electrons' heat and a film's interfaces are left out.", "known_error": "It usually reads low, and it failed its check on changes. For about 35 chalcogenide glasses and films at room temperature, it gave a median of about 0.75 of the measured value, and 0.6 to 1.15 for eight in ten. Most bulk selenides read about 0.7, as did Ge₂Sb₂Te₅, the best-measured film, while one laboratory's films and two Te-rich glasses mostly read high. It followed the changes among bulk Ge–Ga–Se glasses, but among like tellurides it did worse than assuming none. Other temperatures are unchecked, and many such glasses soften or crystallise below 600 K.", "at_300_k_w_per_m_k": 0.141, "along_x_y_and_z_at_300_k_w_per_m_k": [0.151, 0.137, 0.134], "by_temperature_w_per_m_k": {"100 K": 0.134, "150 K": 0.138, "200 K": 0.14, "250 K": 0.14, "300 K": 0.141, "400 K": 0.141, "500 K": 0.142, "600 K": 0.142}}, "run_times": ["r²SCAN+rVV10 relaxation, perturbation theory and Allen–Feldman sums in our DFT code (100 atoms): 3,262 s on 16 vCPUs (AMD EPYC)."]}